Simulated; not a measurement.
{"formula": "Y2CrVO8", "space_group": "F222", "property": "piezoelectric response", "method": {"name": "r²SCAN+U (U = 1 eV on Cr and 1 eV on V), from the Berry phases and stresses of strained cells, the Born charges and the vibrations at Γ, at 0 K, with those charges from Berry phases, and with the electronic permittivity in HSE06, in its magnetic order", "program": "dft", "known_error": "In our tests of r²SCAN on three crystals like wurtzite, d₃₃ was 2 to 20% from the measured one, and a soft crystal's coefficients, or those whose electrons' and atoms' parts largely cancel, can be much further off; none of those tests was on a magnet."}, "notes": ["Perturbation theory here doesn't take r²SCAN with spin, so the electronic permittivity, on which k² and g rest in part, is HSE06's. In our tests HSE06's electronic permittivity was 5% below the measured one in MnO, and 7 to 25% below PBEsol+U's in four oxides.", "The coefficients are the independent ones of one domain, in Voigt's notation, with x along a and y in the plane of a and b. e is for a held strain, and d for a free crystal. Both change sign in the inverted crystal.", "The remaining notes are on the crystal's structure and ground state.", "r²SCAN+U can choose the wrong magnetic order, or give one to a crystal that really has none.", "With a U, an order of the d orbitals can distort a crystal far more than it really does."], "caution": "The crystal's structure or ground state is in some doubt; see the notes after the results.", "structure": {"cell": {"a": 6.266, "b": 10.028, "c": 10.113}, "sites": [["Y", "4a", 0, 0, 0], ["Y", "4c", 0.25, 0.25, 0.25], ["Cr", "4b", 0, 0, 0.5], ["V", "4d", 0.25, 0.25, 0.75], ["O", "16k", 0.0752, 0.1568, 0.8407], ["O", "16k", 0.1731, 0.0953, 0.4125]], "relaxed_in": "r²SCAN+U (U = 1 eV on Cr and 1 eV on V)", "starting_structure": "a calculated one, made by putting other elements into a structure from the Materials Project or the Crystallography Open Database and relaxing it with the learned potential PET-OMat"}, "values": {"largest_longitudinal_e_C_per_m2": 0.24, "largest_longitudinal_d_pC_per_N": 1.5, "largest_shear_d_pC_per_N": 6.5, "size_of_hydrostatic_d_pC_per_N": 0.0, "largest_longitudinal_g_mV_m_per_N": 13.7, "largest_thickness_coupling_k2_percent": 0.2, "largest_shear_thickness_coupling_k2_percent": 1.2, "largest_clamped_film_e31f_C_per_m2": 0.58, "largest_harvesting_figure_GPa": 2.2, "e_C_per_m2": {"e14": -0.58, "e25": 0.01, "e36": -0.06}, "d_pC_per_N": {"d14": -6.5, "d25": 0.2, "d36": -1.3}, "elastic_constants_GPa": {"C11": 322, "C12": 86.2, "C13": 92.0, "C22": 161, "C23": 130, "C33": 168, "C44": 89.9, "C55": 52.1, "C66": 48.9}}, "ground_state": {"method": "r²SCAN+U", "program": "dft", "energy_above_hull_meV_per_atom": 1, "magnetic_order": "ferromagnetic", "kind_of_order_is_decided_in_this_method": false}, "notes_on_the_results": {"notes": ["The longitudinal e is largest in size along (x, y, z) = (0.58, 0.58, 0.58), at −0.24 C/m². Of that, −0.03 comes from the electrons with the atoms held, and −0.21 from the atoms' shifts, to which the vibration at 796 cm⁻¹ (70% O and 27% Cr, by kinetic energy) gives −0.17.", "A plate's most nearly longitudinal thickness vibration has a coupling k² of up to 0.2%, with the plate's normal along (x, y, z) = (0.51, 0.62, 0.60). Along it, the static permittivity with the cell held is 11.6, and the stiffness against stretching is 225 GPa. A shear thickness vibration's k² is up to 1.2%, with the normal along (x, y, z) = (0.71, 0.00, 0.70). Its motion is along (x, y, z) = (0.00, 1.00, 0.00), with an e of 0.32 C/m² in size and a stiffness at zero field of 69.3 GPa. The static permittivity along that normal is 13.9.", "In a film that its substrate holds in the plane, the transverse coefficient e₃₁,f, which is the charge on its faces for a stretch in the plane, is up to 0.58 C/m² in size, with the film's normal along a. With that normal, e₃₁,f is −0.58 C/m² for a stretch along (x, y, z) = (0.00, 0.71, 0.71), against +0.58 for one across that. Of the −0.58, −0.07 comes from the electrons with the atoms held, and −0.51 from the atoms' shifts, to which the vibration at 796 cm⁻¹ (70% O and 27% Cr, by kinetic energy) gives −0.45. The harvesting figure e₃₁,f²/ε is up to 2.2 GPa, with the normal along (x, y, z) = (0.97, 0.19, 0.17), where the film's relative permittivity is 17.3.", "In size, the largest longitudinal d is 1.5 pC/N, along (x, y, z) = (0.58, 0.58, 0.58). The largest voltage coefficient g of a plate with electrodes on its faces, which is d over the free crystal's permittivity, both along its normal, is 13.7 mV m/N, along (x, y, z) = (0.49, 0.62, 0.61). The largest shear coefficient of any cut is 6.5 pC/N in size, with the field along a, and the shear in the plane normal to the field. The crystal isn't polar, so an equal pressure on all sides gives no polarisation.", "For comparison, the crystal was relaxed again and calculated wholly in PBEsol, with a U of 2.8 eV on Cr and 2.4 eV on V. Its volume there is 1.2% smaller. Its gap on the k-mesh is then 0.40 eV. That gives a largest longitudinal e of 0.26 C/m² and d of 1.6 pC/N. That relaxation, and any run in PBEsol with phonons or Berry phases, count in this record's times, but not in its values.", "The remaining notes are on the crystal's structure and ground state.", "The crystal's relaxation began in space group I-4m2 with 12 atoms in the primitive cell, and didn't keep that symmetry.", "The magnetic order is undecided, since the lowest states are too close to rank with confidence.", "The gap depends on the order: in r²SCAN+U and on the same k-points, another state, with opposed spins and no net moment, has a gap that is 0.15 eV wider.", "In our tests on oxides of tetravalent or pentavalent Cr, so narrow a gap in r²SCAN with a U was typically a quarter of HSE06's. So it may be several times too narrow, though the only one that we could set against measurement was too wide."]}, "run_times": {"this_property": ["r²SCAN+U finite-difference Γ-point phonons with their ground state (12 atoms, 240 k-points, spin-polarised): 5.4 min on 16 vCPUs (AMD EPYC).", "r²SCAN+U single point with Berry-phase polarisation, 28 runs (12 atoms, spin-polarised): from 18 s to 55 s (both of those: 7×7×7 k-mesh) on 16 vCPUs (AMD EPYC), summing to 17 min.", "HSE06 single point (12 atoms, 45 k-points, spin-polarised): 1.9 min on 16 vCPUs (AMD EPYC).", "HSE06 DFPT permittivity and Born charges with their ground state (12 atoms, 45 k-points, further k-points of its own for the field's response, spin-polarised): 1.9 min on 32 vCPUs (AMD EPYC).", "PBEsol+U single point, 5 runs (12 atoms, spin-polarised): from 7 s (32 k-points, light settings) to 28 s (256 k-points) on 4 vCPUs (AMD EPYC), summing to 65 s.", "PBEsol+U search for the lowest filling of the orbitals, 2 runs (12 atoms, 3×3×3 k-mesh, spin-polarised, light settings): 7 to 21 s each on 4 vCPUs (AMD EPYC).", "PBEsol+U relaxation, 2 runs (12 atoms, spin-polarised): 12 s (240 k-points, 2 steps) and 20 s (5×5×5 k-mesh, 7 steps) on 16 vCPUs (AMD EPYC).", "PBEsol+U single point with band energies (12 atoms, 240 k-points, bands at 151 k-points, spin-polarised): 19 s on 16 vCPUs (AMD EPYC).", "PBEsol+U single point with band energies (12 atoms, 240 k-points, bands at 24 k-points, spin-polarised): 25 s on 4 vCPUs (AMD EPYC).", "PBEsol+U DFPT Γ-point phonons, permittivity and Born charges with their ground state (12 atoms, 240 k-points, further k-points of its own for the field's response, spin-polarised): 1.7 min on 16 vCPUs (AMD EPYC).", "PBEsol+U single point with Berry-phase polarisation, 7 runs (12 atoms, 8×8×8 k-mesh, spin-polarised): 16 to 39 s each on 16 vCPUs, summing to 3.3 min.", "Together these used 9.1 vCPU-hours."]}}